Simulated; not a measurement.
{"formula": "RbTl2SmBr6", "space_group": "R3", "property": "effective masses", "method": {"name": "r²SCAN+rVV10 without spin–orbit coupling or phonons, as the bare bands' conductivity masses, averaged over each edge's carriers at 300 K", "program": "Our DFT code and BoltzTraP2 26.3.1", "known_error": "Without spin–orbit coupling, masses in compounds of Tl, Pb, Bi, Po or At can be far off, and in our tests on two lead chalcogenides were about four times the measured ones or more."}, "notes": ["A carrier's mass is the harmonic mean over directions.", "The distance to the next band is the least at one k-point, among the states within 0.1 eV of the edge.", "A density-of-states mass gives the effective density of states at 300 K, and can lie under the conductivity mass where a band isn't parabolic.", "Spin–orbit coupling on its heavy atoms can change the masses markedly.", "Real 4f levels, which are left out, can lie within the gap, and then take the place of a band edge.", "Coordinates of k are in the reciprocal axes of the conventional cell.", "The remaining notes are on the crystal's structure and ground state.", "Sm is calculated as trivalent, with its 4f electrons held in the core, so their moment and levels are left out. Its PAW file is pslibrary's, regenerated with an added f projector that was set by agreement with VASP.", "Sm's empty 4f level may really lie below the conduction band, and narrow the gap.", "The ground state leaves out spin–orbit coupling, which may narrow its gap.", "The gap in r²SCAN+rVV10 is usually too narrow, unless a real 4f level lies inside it."], "caution": "The crystal's structure or ground state is in some doubt; see the notes after the results.", "structure": {"cell": {"a": 8.263, "c": 19.547}, "sites": [["Rb", "3a", 0, 0, 0], ["Tl", "3a", 0, 0, 0.2158], ["Tl", "3a", 0, 0, 0.7355], ["Sm", "3a", 0, 0, 0.5172], ["Br", "9b", -0.007, 0.728, 0.6105], ["Br", "9b", 0.0678, 0.352, 0.1081]], "relaxed_in": "r²SCAN+rVV10", "starting_structure": "a calculated one from the Alexandria database"}, "values": {"electron_mass_mₑ": 2.1, "electron_masses_by_direction_mₑ": {"in the ab plane": 2.3, "along c": 1.6}, "electron_density_of_states_mass_mₑ": 5.4, "effective_density_of_conduction_states_at_300_K_per_cm3": 3.1e+20, "conduction_bottom_at": "zone-boundary point k = (0.5, 0, 0.5)", "distance_to_the_next_conduction_band_eV": 0.08, "hole_mass_mₑ": 2.7, "hole_masses_by_direction_mₑ": {"in the ab plane": 2.0, "along c": 7.8}, "hole_density_of_states_mass_mₑ": 2.4, "effective_density_of_valence_states_at_300_K_per_cm3": 9.3e+19, "valence_top_at": "Γ", "distance_to_the_next_valence_band_eV": 0.23}, "ground_state": {"method": "r²SCAN+rVV10", "program": "our DFT code", "energy_above_hull_meV_per_atom": 71, "magnetic_order_without_4f_moments": "none"}, "notes_on_the_results": {"notes": ["The remaining notes are on the crystal's structure and ground state.", "The crystal's relaxation moved far from the starting structure."]}, "run_times": {"this_property": ["Our DFT code, r²SCAN+rVV10 single point with band energies (10 atoms, 3×3×3 k-mesh, bands at 23 k-points): 16 s on 4 vCPUs (Intel Xeon).", "Our DFT code, r²SCAN+rVV10 single point with band energies, 5 runs (10 atoms, 3×3×3 k-mesh): from 9 s (bands at 41 k-points) to 55 s (bands at 320 k-points) on 16 vCPUs (Intel Xeon), summing to 2.3 min.", "BoltzTraP2, band interpolation and Boltzmann transport (10 atoms, 6 bands, 480 irreducible k-points): 14 s on 4 vCPUs (Intel Xeon).", "Together these used 39 vCPU-minutes."]}}